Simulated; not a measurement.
{"step": "Ti(cyclo[CCHCHCHCH])Cl3* → TiCl3* + cyclo[CCHCHCHCH]*", "face": "C49-TiSi₂(021)", "about": "Part of a network of reactions for the thermal atomic layer deposition of TiSi2 on itself. The slab was cut from the crystal at rev-vdW-DF2's lattice (a = 3.537, b = 13.585, c = 3.572 Å), and is 8.6 Å thick, with its lowest 56% of atoms held and Si outermost. In rev-vdW-DF2 it had the lowest surface energy, by only 0.1%, of 34 endings of 9 low-index faces that aren't polar, each in its smallest cell, at chemical potentials midway between those of the film's equilibria with its two neighbouring solids. In rev-vdW-DF2's tests of this slab with Cl, CO and an adatom, a finer k-mesh than the energies' moved an energy of adsorption by up to 0.010 eV (0.7%), a wider cell (where the site was the same) by 0.01 eV (0.8%), and more held layers by 0.04 eV (3.3%), where the percentages are of those energies' mean size. By rev-vdW-DF2's static energies this ending would take up more Si even at the film's Si-poor limit, so a lone fragment here binds to a face that would probably be partly covered. The solid TiSi2 of a cycle's reactions is the usual form, against which this one's static energy is -0.015 eV an atom in rev-vdW-DF2. The film is taken to be this form of the crystal, though it may grow in another, or be amorphous.", "method": "Plane-wave PAW DFT in our DFT code. rev-vdW-DF2 made the structures and vibrations, from starts that learned potentials proposed, and r²SCAN+rVV10, optB88-vdW and RPBE are single points on those structures. optB88-vdW is close kin to rev-vdW-DF2, so their agreement shows little, and RPBE has no dispersion, so it binds large fragments too weakly. A star marks what is adsorbed. Each fragment is alone in its cell on a clean face, where a film that grows is crowded and rough. Energies are electronic, with no zero-point energy unless they say so. The slab is Ti30Si60, with its lowest 50 atoms held, in a cell of 1.36 nm² by 27.5 Å, with a dipole correction. Its k-mesh is 2×2 shifted for structures and 3×3 for energies, which are extrapolated from a Gaussian smearing of 0.2 eV. Each energy had a search for lower electronic states. rev-vdW-DF2's also tested for a magnet, and the other methods have spin only where it found one. Wavenumbers are with the slab held still, so by the reduced mass the stretch of a bond to one of its atoms is too low, by up to about half where that atom is much the lighter. Reactants and products are each at their lowest found, and apart, from runs that aren't among those timed here. Atoms count as bonded within 1.22 times the sum of their covalent radii plus 0.1 Å, and hollows of different stacking aren't told apart.", "search": "The learned potential PET-MAD began 64 scans, and refined the lowest, which it also tried at 24 other places. Another learned potential climbed from 32 copies of the lowest tops. DFT tried 2 of the lowest paths, and a lower one may exist. Moves between sites and conformers are taken to be faster than the step. One calculator jumped between all these structures, which is the likely cause of any warning on its trajectory's energy.", "known_errors": ["Against 15 barriers of small molecules on Ru, Rh, Ir and NiAl, derived from measurements (three are those of functionals that match molecular beams, one of them RPBE), the mean absolute error was 0.41 eV (46% of the mean size) in rev-vdW-DF2, 0.50 (55%) in r²SCAN+rVV10, 0.35 (39%) in optB88-vdW and 0.16 (18%) in RPBE. On average rev-vdW-DF2 put the 7 from the gas 0.56 eV (77%) too low, the 5 splittings on the surface 0.29 eV (31%) too low and the 3 recombinations 0.28 eV (22%) too high. In rev-vdW-DF2, 29 differences between them of over 0.2 eV (0.87 on average) were 58% off, and 86% had the right sign. So rev-vdW-DF2 missed our pass mark (0.2 eV and 25%, with differences under 50% off and 85% right in sign). RPBE met it. Trends between faces are barely tested. No measured case had a halogen, a precursor or a large ligand, or was on Mo or a silicide.", "In all 26 whole reactions that were checked against tabulated enthalpies (of metal halides, carbonyls and RuO₄), all four methods put the way from the gaseous precursor to the film too far uphill, by a mean 1.6 to 1.9 eV a molecule (47% to 57% of the mean size). Their spread doesn't show this error, and how it's shared among the steps is unknown.", "A random 162 steps were searched again on PET-MAD alone, about three times as hard and from another seed. In rev-vdW-DF2 its top was over 0.1 eV lower (about 14% of a typical barrier) in 24, and that much higher in 11. Only 10 of the lower ones were converged saddles that lead to the products, and those were at most 0.5 eV lower.", "As a test of the program alone, VASP made r²SCAN+rVV10 single points on the same structures for 1099 steps of smaller fragments without spin. Its barriers differed from our DFT code's by a mean 0.004 eV (0.6% of their mean size), and by at most 0.03."], "outcome": "The top is a saddle that was converged on DFT's forces, with a negative curvature along its mode. DFT relaxations from its two sides gave the structures before and after it. Those could stop at 0.05 eV/Å, so either may be a shelf and no true minimum. It's the highest point of a path of several stages, not all of which DFT followed. The reactants are still whole on both sides of this saddle, so it only changes how they're bound. A further search went on from there towards the products, and its top lies 0.04 eV lower in rev-vdW-DF2.", "top_above_the_reactants_eV": {"rev-vdW-DF2": 1.2, "r²SCAN+rVV10": 1.3, "optB88-vdW": 1.18, "RPBE": 1.45, "range": "0.27 eV, 21% of their mean size (0.12 eV without RPBE)"}, "reaction_energy_eV": {"rev-vdW-DF2": 0.06, "r²SCAN+rVV10": 0.08, "optB88-vdW": 0.22, "RPBE": 0.94, "range": "0.88 eV, 271% of their mean size (0.16 eV without RPBE)", "signs": "agree"}, "rates": {"about": "By transition-state theory, at kT/h over the highest in free energy of the top and the two sides, with no tunnelling, diffusion or count of equivalent paths. Where two fragments meet, a constant is per site, and is to be multiplied by both coverages. The adsorbate's atoms vibrate harmonically on a rigid slab, with imaginary modes and those under 50 cm⁻¹ raised to that, which understates the entropy of what is loosely bound.", "°C": [200, 300, 400], "forward": {"rev-vdW-DF2_zero_point_change_to_the_top_eV": -0.07, "rev-vdW-DF2_prefactor_over_the_top_at_300_°C_per_s": "6.5e+12", "log10_rate_constant_per_s": {"rev-vdW-DF2": [0.7, 2.9, 4.4], "r²SCAN+rVV10": [-0.3, 2.0, 3.7], "optB88-vdW": [0.9, 3.0, 4.5], "RPBE": [-1.9, 0.7, 2.5], "range": [2.8, 2.3, 2.0], "range_without_RPBE": [1.2, 1.0, 0.8]}}, "backward": {"rev-vdW-DF2_zero_point_change_to_the_top_eV": 0.06, "rev-vdW-DF2_prefactor_over_the_top_at_300_°C_per_s": "7.9e+13", "log10_rate_constant_per_s": {"rev-vdW-DF2": [1.1, 3.4, 4.9], "r²SCAN+rVV10": [0.3, 2.7, 4.4], "optB88-vdW": [3.0, 4.9, 6.3], "RPBE": [7.8, 8.9, 9.6], "range": [7.5, 6.2, 5.2], "range_without_RPBE": [2.7, 2.2, 1.9]}}}, "in_rev-vdW-DF2": {"apart": {"Ti(cyclo[CCHCHCHCH])Cl3*": "C to 1 Si", "TiCl3*": "Ti to 2 Si and 2 Ti; Cl to 2 Ti (×2)", "cyclo[CCHCHCHCH]*": "C to 1 Si and 2 Ti; C to 1 Ti (×2); C to 1 Si (×2)"}, "along_the_path": {"before": {"eV_against_the_top_on_the_structures_mesh": -0.03, "parting_Ti1–C9_Å": 2.22, "bonded": "Ti to 1 Si; C to 1 Si and 1 Ti; Cl to 1 Ti"}, "top": {"eV_against_the_top_on_the_structures_mesh": 0.0, "parting_Ti1–C9_Å": 2.37, "bonded": "Ti to 1 Si; C to 1 Si and 1 Ti"}, "after": {"eV_against_the_top_on_the_structures_mesh": -0.25, "parting_Ti1–C9_Å": 2.23, "bonded": "Ti to 1 Si; C to 1 Si and 1 Ti; Cl to 1 Ti"}}, "at_the_top": {"bonds_to_the_slab_Å": {"Ti1–Si(s)": [2.53], "C2–Si(s)": [1.85], "C2–Ti(s)": [2.49]}, "own_bonds_Å": {"C2–C3": 1.44, "C3–C5": 1.39, "C5–C7": 1.41, "Ti1–C9": 2.37, "C2–C9": 1.46, "C7–C9": 1.41, "Ti1–Cl11": 2.25, "Ti1–Cl12": 2.36, "Ti1–Cl13": 2.24}, "bader_charge_e": -1.22, "bader_charges_e": {"Ti1": 1.71, "C2": -0.91, "C3": -0.03, "C5": -0.02, "C7": -0.07, "C9": -0.28, "Cl11": -0.57, "Cl12": -0.63, "Cl13": -0.54}, "work_function_eV": {"clean": 4.95, "with_it": 5.11}, "d_band_centre_of_the_bonded_atoms_when_clean_eV": 1.01, "largest_move_of_a_slab_atom_Å": 0.22, "wavenumbers_cm-1": "9 35 47 61 70 79 100 116 147 149 172 201 225 244 283 307 379 389 567 586 658 734 816 819 867 893 1006 1034 1057 1145 1154 1264 1323 1395 1432 3044 3105 3117 3134", "structure_Å": "Ti1 0.00 0.00 2.05; C2 -1.85 2.59 1.04; C3 -2.64 3.16 2.10; H4 -3.68 3.46 2.00; C5 -1.89 3.21 3.27; H6 -2.24 3.59 4.23; C7 -0.60 2.70 3.01; H8 0.25 2.71 3.69; C9 -0.57 2.27 1.67; H10 0.34 2.14 1.08; Cl11 -2.13 -0.33 2.68; Cl12 2.15 0.96 2.02; Cl13 0.81 -1.93 2.83; Si(s) 0.12 -0.65 -0.39; Ti(s) -0.80 3.72 -0.91; Si(s) -2.57 1.68 -0.40"}}, "doubts": ["Some of these results are doubtful; see the notes after them."], "notes_on_the_results": {"doubts": ["TiCl3* moves an atom of the slab by 1.33 Å, so it doesn't simply lie on the face as that was cut.", "On a rigid slab the saddle has no imaginary mode, so its lowest one is left out of the rates."]}, "run_times": ["a search for a fragment's poses with the learned potential PET-MAD (103 atoms): 1,082 s on 16 vCPUs (AMD EPYC).", "a search for a step's saddles with the learned potential PET-MAD, 2 runs (103 atoms): 1,267 to 3,663 s each on 16 vCPUs (AMD EPYC, Intel Xeon).", "rev-vdW-DF2 search for a saddle and its ends in our DFT code, with the learned potential PET-MAD choosing the steps, 3 runs (103 atoms): 942 to 1,670 s each on 16 vCPUs (AMD EPYC, Intel Xeon).", "rev-vdW-DF2 relaxation of a slab in our DFT code (90 atoms): 52 s on 16 vCPUs (Intel Xeon).", "rev-vdW-DF2 single point on a slab in our DFT code, with a search for lower electronic states, 3 runs (90 to 103 atoms): 22 to 890 s each on 16 vCPUs (AMD EPYC, Intel Xeon).", "r²SCAN+rVV10 single point on a slab in our DFT code, with a search for lower electronic states, 2 runs (90 to 103 atoms): 124 to 213 s each on 16 vCPUs (AMD EPYC).", "optB88-vdW single point on a slab in our DFT code, with a search for lower electronic states, 2 runs (90 to 103 atoms): 68 to 188 s each on 16 vCPUs (Intel Xeon).", "RPBE single point on a slab in our DFT code, with a search for lower electronic states, 2 runs (90 to 103 atoms): 38 to 61 s each on 16 vCPUs (AMD EPYC).", "searches for saddles and their ends with a learned potential, and not DFT (103 atoms): 49 s on one shared H100.", "rev-vdW-DF2 force constants of an adsorbate by finite differences in our DFT code, 3 runs (103 atoms): 392 to 767 s each on 16 vCPUs (AMD EPYC, Intel Xeon)."]}